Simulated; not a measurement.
{"material": "amorphous Hf₀.₉Nb₀.₁O₂.₀₅ on GaN", "family": "amorphous insulators on GaN and silicon carbide", "design": {"channel": "GaN", "host": "Hf", "guest": "Nb", "share": 0.1, "nitrogen": 0}, "what": "one cell of amorphous Hf₀.₉Nb₀.₁O₂.₀₅", "formula": "Hf32Nb4O74", "method": "Quenched from the melt with the learned potential PET-MAD, which also gave the vibrations, and relaxed with its cell in r²SCAN (our DFT code). The gap with vibrations is from one snapshot, so its difference from the gap at rest is noisy. A gap is at Γ. It passes over one filled level for every 20 anions, and up to as many empty ones that are spread over fewer than ten atoms. The optical permittivity is from r²SCAN in VASP.", "check_against_measurements": {"summary": "Barriers for holes were compared with 18 photoemission values from three groups, mostly of simple oxides on GaN. A change of insulator within one group's values was 0.63 eV off, against 1.03 eV for predicting no change, but among the metal oxides alone it was hardly better than predicting no change. Barriers for electrons failed the same check (1.6 eV off, no better than no change), and oxynitrides, the interface's own dipole and the other properties are unchecked.", "properties": {"barrier for holes": {"bar": "missed, with an error in a change of 0.63 eV, where 0.5 was allowed and predicting no change gives 1.03", "least_change_taken_as_resolved": "0.65 eV"}}, "failed": {"barrier for electrons": "an error in a change of 1.63 eV, against a bar of 0.50 and 1.60 for predicting no change"}}, "known_limit": "Against 12 measured cases on GaN and SiC, ten of this method's conduction edges were within about 0.8 eV, as often high as low. MgO's was about 3 eV too low, and that of an oxide of Al and Ti 1.5 eV too high. So a change in the barrier for electrons between insulators was no better than predicting none.", "caveats": ["By our own rule, a cell is partly crystallised if its cations' strongest Bragg peak is over half a perfect crystal's. Glassy ones have 0.15 to 0.4 of it, and some lie between.", "The hybrid's gaps of these glasses can miss those of real films by about 2 eV either way. Silica's is 9.9 eV against a measured 8.9 (Afanas'ev and Stesmans, 2000), and MgO's barriers on GaN are 2.3 eV for holes and 0.1 for electrons, against a measured 1.2 and 2.8 (Supardan and colleagues, 2019)."], "quench_ps": 13.8, "partly_crystallised": false, "density_g_cm3": 8.008, "optical_permittivity_zz": 3.996, "gap_ev": {"r2scan": 4.431, "hse06": 5.545, "dielectric_dependent_pbe0": 6.322, "dielectric_dependent_pbe0_with_vibrations": 6.09}, "cations": {"Hf": {"anions_around": 6.281, "median_bond_angstrom": 2.097}, "Nb": {"anions_around": 5.25, "median_bond_angstrom": 1.953}}, "largest_force_left_ev_angstrom": 0.041, "structure_from_learned_potential": {"lattice_angstrom": [[11.472, 0.0, 0.0], [0.0, 11.472, 0.0], [0.0, 0.0, 11.472]], "sites_fractional": [["O", 0.2072, 0.8725, 0.1575], ["Hf", 0.0326, 0.9123, 0.8235], ["O", 0.858, 0.7713, 0.456], ["O", 0.9816, 0.4965, 0.4253], ["O", 0.4041, 0.1724, 0.0819], ["Nb", 0.3406, 0.5657, 0.1666], ["Hf", 0.5223, 0.1971, 0.2114], ["Nb", 0.7291, 0.0564, 0.8445], ["Hf", 0.387, 0.6897, 0.4213], ["O", 0.052, 0.5836, 0.2321], ["Hf", 0.7212, 0.5125, 0.7268], ["O", 0.2936, 0.4502, 0.9429], ["O", 0.8486, 0.1902, 0.5154], ["O", 0.5083, 0.9736, 0.5145], ["O", 0.5178, 0.0026, 0.1729], ["O", 0.6714, 0.7848, 0.2626], ["Hf", 0.0741, 0.7386, 0.1326], ["O", 0.0676, 0.7935, 0.3094], ["O", 0.3224, 0.4109, 0.1581], ["O", 0.8637, 0.6094, 0.7772], ["Hf", 0.7094, 0.6647, 0.4108], ["Hf", 0.1065, 0.6335, 0.3954], ["Hf", 0.4521, 0.1512, 0.4873], ["O", 0.8334, 0.394, 0.6238], ["O", 0.5592, 0.7568, 0.7561], ["O", 0.3972, 0.326, 0.5477], ["O", 0.1388, 0.7741, 0.8086], ["Hf", 0.2588, 0.4395, 0.5965], ["O", 0.4636, 0.6055, 0.0705], ["O", 0.1011, 0.0795, 0.8746], ["O", 0.3806, 0.7736, 0.6163], ["Hf", 0.4698, 0.3014, 0.7375], ["O", 0.0534, 0.8792, 0.0002], ["O", 0.4427, 0.5512, 0.3118], ["O", 0.2378, 0.5368, 0.4567], ["Nb", 0.0425, 0.194, 0.2636], ["O", 0.5884, 0.0673, 0.9386], ["Hf", 0.9189, 0.5133, 0.929], ["O", 0.2087, 0.6447, 0.0596], ["O", 0.1643, 0.0747, 0.2384], ["Hf", 0.7587, 0.1586, 0.3542], ["O", 0.7368, 0.6351, 0.591], ["O", 0.5493, 0.3219, 0.8951], ["O", 0.8104, 0.6019, 0.2666], ["Hf", 0.2722, 0.0799, 0.7949], ["Hf", 0.1994, 0.7673, 0.6442], ["Hf", 0.953, 0.1837, 0.9388], ["Hf", 0.5414, 0.6917, 0.9344], ["O", 0.3974, 0.8526, 0.3285], ["O", 0.699, 0.7042, 0.9994], ["O", 0.6974, 0.2145, 0.1988], ["Hf", 0.5108, 0.4245, 0.4277], ["O", 0.2957, 0.0113, 0.9717], ["Hf", 0.7145, 0.2584, 0.6076], ["Hf", 0.4414, 0.6209, 0.7062], ["O", 0.0557, 0.6849, 0.5703], ["O", 0.0223, 0.1394, 0.0877], ["O", 0.9166, 0.0854, 0.2905], ["O", 0.2606, 0.6689, 0.281], ["O", 0.4871, 0.8491, 0.9946], ["O", 0.5472, 0.3515, 0.1127], ["O", 0.5475, 0.1704, 0.6421], ["O", 0.3737, 0.6795, 0.8578], ["Hf", 0.2218, 0.5927, 0.8893], ["Hf", 0.5118, 0.8992, 0.6719], ["O", 0.7613, 0.4329, 0.8813], ["O", 0.7496, 0.9773, 0.3785], ["O", 0.0605, 0.3397, 0.2028], ["O", 0.1082, 0.3584, 0.6076], ["O", 0.0664, 0.5414, 0.8552], ["O", 0.378, 0.4469, 0.7319], ["O", 0.4077, 0.9777, 0.7791], ["Hf", 0.8942, 0.712, 0.6313], ["Nb", 0.4623, 0.0017, 0.0191], ["O", 0.6592, 0.5022, 0.4091], ["O", 0.9789, 0.3441, 0.9233], ["O", 0.9359, 0.6529, 0.0476], ["O", 0.4387, 0.2759, 0.3415], ["O", 0.2918, 0.1492, 0.6346], ["O", 0.4495, 0.558, 0.5373], ["O", 0.7739, 0.1801, 0.7551], ["Hf", 0.2227, 0.9039, 0.3298], ["O", 0.8799, 0.0068, 0.886], ["O", 0.0704, 0.9659, 0.4393], ["Hf", 0.7003, 0.3367, 0.0216], ["O", 0.2959, 0.0505, 0.4305], ["Hf", 0.9246, 0.4605, 0.2453], ["O", 0.5746, 0.5578, 0.814], ["O", 0.3474, 0.2265, 0.8527], ["O", 0.6374, 0.2729, 0.4503], ["O", 0.1542, 0.9651, 0.6794], ["O", 0.9181, 0.8587, 0.7078], ["Hf", 0.1619, 0.0856, 0.5292], ["Hf", 0.5677, 0.9118, 0.3464], ["Hf", 0.962, 0.3434, 0.5103], ["Hf", 0.4018, 0.3316, 0.0024], ["O", 0.6705, 0.9591, 0.7341], ["Hf", 0.1492, 0.0103, 0.0659], ["O", 0.5598, 0.7536, 0.4488], ["O", 0.2268, 0.7779, 0.4635], ["O", 0.0857, 0.2135, 0.4308], ["O", 0.607, 0.3925, 0.6571], ["O", 0.5664, 0.0959, 0.3559], ["O", 0.2462, 0.6018, 0.6873], ["Hf", 0.9162, 0.9072, 0.3521], ["O", 0.9018, 0.8466, 0.1862], ["O", 0.8316, 0.4314, 0.0957], ["Hf", 0.788, 0.7225, 0.1422], ["O", 0.7821, 0.1904, 0.9787], ["O", 0.8894, 0.3063, 0.3344]]}, "structure_after_r2scan": {"lattice_angstrom": [[11.414, -0.008, 0.019], [-0.008, 11.271, 0.018], [0.019, 0.018, 11.713]], "sites_fractional": [["O", 0.2088, 0.8738, 0.1648], ["Hf", 0.0313, 0.9071, 0.8269], ["O", 0.8587, 0.7704, 0.4559], ["O", 0.9741, 0.5018, 0.4211], ["O", 0.3976, 0.1729, 0.0838], ["Nb", 0.3443, 0.5704, 0.1677], ["Hf", 0.5217, 0.1986, 0.2065], ["Nb", 0.7303, 0.0553, 0.8502], ["Hf", 0.3873, 0.6896, 0.4232], ["O", 0.0545, 0.5827, 0.2346], ["Hf", 0.7255, 0.5094, 0.7249], ["O", 0.2936, 0.4502, 0.9364], ["O", 0.8485, 0.186, 0.5124], ["O", 0.5235, 0.9724, 0.5094], ["O", 0.5198, 0.9985, 0.1654], ["O", 0.6728, 0.7825, 0.2593], ["Hf", 0.0763, 0.7374, 0.138], ["O", 0.0699, 0.7943, 0.3129], ["O", 0.3209, 0.415, 0.1527], ["O", 0.8672, 0.6101, 0.7733], ["Hf", 0.7133, 0.6592, 0.4102], ["Hf", 0.1073, 0.6314, 0.3975], ["Hf", 0.4692, 0.1507, 0.4821], ["O", 0.8318, 0.3896, 0.6223], ["O", 0.5565, 0.763, 0.7533], ["O", 0.3987, 0.317, 0.5447], ["O", 0.1411, 0.7708, 0.8086], ["Hf", 0.2573, 0.4334, 0.5972], ["O", 0.4647, 0.611, 0.0683], ["O", 0.0938, 0.0781, 0.8766], ["O", 0.3823, 0.776, 0.6119], ["Hf", 0.4738, 0.2988, 0.741], ["O", 0.0601, 0.8748, 0.0026], ["O", 0.4449, 0.5521, 0.3122], ["O", 0.2397, 0.5332, 0.458], ["Nb", 0.0469, 0.1924, 0.2678], ["O", 0.582, 0.075, 0.9336], ["Hf", 0.9193, 0.516, 0.9286], ["O", 0.2118, 0.6456, 0.0612], ["O", 0.1721, 0.0771, 0.2435], ["Hf", 0.7583, 0.1593, 0.3521], ["O", 0.7384, 0.631, 0.5886], ["O", 0.5501, 0.3271, 0.8952], ["O", 0.8093, 0.6005, 0.2654], ["Hf", 0.2603, 0.0879, 0.7965], ["Hf", 0.1999, 0.7695, 0.6434], ["Hf", 0.9531, 0.1799, 0.9471], ["Hf", 0.5438, 0.6913, 0.928], ["O", 0.3971, 0.8572, 0.3329], ["O", 0.7, 0.7009, 0.9991], ["O", 0.6979, 0.218, 0.2002], ["Hf", 0.5086, 0.4248, 0.427], ["O", 0.2935, 0.0092, 0.968], ["Hf", 0.7189, 0.2465, 0.613], ["Hf", 0.4408, 0.622, 0.7034], ["O", 0.0559, 0.6868, 0.5703], ["O", 0.026, 0.137, 0.0923], ["O", 0.9175, 0.0851, 0.289], ["O", 0.2616, 0.6703, 0.2831], ["O", 0.4893, 0.8534, 0.9786], ["O", 0.5465, 0.3525, 0.1082], ["O", 0.5451, 0.1604, 0.6467], ["O", 0.3757, 0.6767, 0.8543], ["Hf", 0.2206, 0.5981, 0.8922], ["Hf", 0.5119, 0.9077, 0.6691], ["O", 0.763, 0.4337, 0.8805], ["O", 0.75, 0.976, 0.3755], ["O", 0.0617, 0.339, 0.2041], ["O", 0.0953, 0.3771, 0.603], ["O", 0.0673, 0.5393, 0.8565], ["O", 0.38, 0.4425, 0.727], ["O", 0.3908, 0.9851, 0.7555], ["Hf", 0.8939, 0.7139, 0.6293], ["Nb", 0.4606, 0.005, 0.0173], ["O", 0.6629, 0.4929, 0.4105], ["O", 0.9777, 0.3426, 0.9318], ["O", 0.9388, 0.6516, 0.05], ["O", 0.4442, 0.2792, 0.336], ["O", 0.2361, 0.1856, 0.6574], ["O", 0.4512, 0.5558, 0.5369], ["O", 0.7861, 0.1765, 0.7591], ["Hf", 0.2226, 0.9072, 0.3351], ["O", 0.876, 0.9961, 0.8975], ["O", 0.0671, 0.9693, 0.4394], ["Hf", 0.7003, 0.3392, 0.0194], ["O", 0.2992, 0.0559, 0.4511], ["Hf", 0.9237, 0.4594, 0.2428], ["O", 0.5775, 0.5599, 0.8064], ["O", 0.3535, 0.223, 0.8571], ["O", 0.6318, 0.2581, 0.4603], ["O", 0.1499, 0.9617, 0.6797], ["O", 0.9168, 0.8597, 0.7105], ["Hf", 0.1569, 0.0893, 0.536], ["Hf", 0.5716, 0.908, 0.3418], ["Hf", 0.9578, 0.3471, 0.5061], ["Hf", 0.4011, 0.333, 0.9992], ["O", 0.6697, 0.963, 0.7385], ["Hf", 0.1528, 0.008, 0.0692], ["O", 0.5627, 0.7484, 0.4425], ["O", 0.2264, 0.7777, 0.4651], ["O", 0.0847, 0.2179, 0.4313], ["O", 0.6127, 0.3827, 0.6632], ["O", 0.5662, 0.0931, 0.3441], ["O", 0.2475, 0.6008, 0.6846], ["Hf", 0.918, 0.9058, 0.3516], ["O", 0.9053, 0.8432, 0.1884], ["O", 0.8295, 0.4342, 0.0956], ["Hf", 0.7882, 0.7204, 0.1409], ["O", 0.7791, 0.1877, 0.9804], ["O", 0.8858, 0.3073, 0.3334]]}, "run_times": ["r²SCAN and HSE06 on the channel's crystal in our DFT code (4 atoms): 11 s on 16 vCPUs (Intel Xeon).", "melt, quench and vibrations of the glass with PET-MAD, 6 runs (110 atoms): 1,547 to 1,748 s each on 4 vCPUs (AMD EPYC).", "r²SCAN relaxation of the glass in our DFT code, 6 runs (110 atoms): 543 to 1,457 s each on 16 vCPUs (Intel Xeon).", "levels of the glass in our DFT code, once with HSE06 and twice with dielectric-dependent PBE0, 6 runs (110 atoms): 823 to 1,585 s each on 16 vCPUs (Intel Xeon).", "melt and quench of the insulator on the channel with PET-MAD, 10 runs (287 atoms): 1,143 to 1,571 s each on 16 vCPUs (AMD EPYC).", "r²SCAN relaxation of the stack in our DFT code, 10 runs (377 atoms): 505 to 2,061 s each on 16 vCPUs (Intel Xeon)."]}